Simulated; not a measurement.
{"formula": "ScNb3(PO4)6", "space_group": "R3", "property": "large polarons", "method": {"name": "r²SCAN, by Fröhlich's model and Feynman's solution of it, from the band masses, the Born charges and the vibrations at Γ", "program": "dft", "known_error": "In our tests on six simple semiconductors and halides, the electrons' coupling lay within 20% of the value that follows from measurements in five (listed by Devreese, arXiv:cond-mat/0004497) and was half of it in CuCl (whose measured phonon we took from memory), and holes, edges of d or f bands and compounds of Pb, Bi or Po weren't tested."}, "notes": ["Masses are in electron masses, at the polar phonons' energy from each band edge, and α is the Fröhlich coupling. The model leaves out short-range forces, which can trap a carrier whatever its α.", "Here k is in the reciprocal vectors of the cell that is given.", "The remaining notes are on the crystal's structure and ground state.", "In a wide-gap oxide of Ti, V, Nb, Ta, Mo or W, the gap in r²SCAN is typically 0 to 15% below the measured edge of absorption, by our tests."], "structure": {"cell": {"a": 8.711, "c": 22.329}, "sites": [["Sc", "3a", 0, 0, 0.001], ["Nb", "3a", 0, 0, 0.2197], ["Nb", "3a", 0, 0, 0.5017], ["Nb", "3a", 0, 0, 0.7189], ["P", "9b", 0.0516, 0.3858, 0.7764], ["P", "9b", 0.0561, 0.6724, 0.2777], ["O", "9b", 0.0254, 0.8317, 0.2695], ["O", "9b", 0.0503, 0.2128, 0.0566], ["O", "9b", 0.0478, 0.2071, 0.7667], ["O", "9b", 0.1462, 0.4761, 0.1217], ["O", "9b", 0.1539, 0.668, 0.2211], ["O", "9b", 0.161, 0.4708, 0.8335], ["O", "9b", 0.1642, 0.7167, 0.6179], ["O", "9b", 0.1806, 0.7161, 0.3321]], "relaxed_in": "r²SCAN", "starting_structure": "a guess, made by putting other elements into another crystal's structure, and relaxing or resizing it with learned potentials"}, "values": {"electron_frohlich_coupling": null, "electron_polaron_binding_meV": null, "electron_polaron_mass_m_e": null, "hole_frohlich_coupling": 8.19, "hole_polaron_binding_meV": null, "hole_polaron_mass_m_e": null, "mean_longitudinal_polar_phonon_meV": 91}, "ground_state": {"method": "r²SCAN", "program": "dft", "energy_above_hull_meV_per_atom": 0, "magnetic_order": "none"}, "notes_on_the_results": {"notes": ["ε∞ is 3.28 and ε₀ is 11.0, and 1/ε∞ − 1/ε₀, as a mean over directions, is 0.214. The longitudinal polar modes that screen most lie between 55 and 154 meV.", "Electrons, at the zone-boundary point k = (0, 0, 1.5): the conductivity mass is 12, and α uses ⟨√m⟩² = 7.5. Summed over the polar modes, α is 7.45, and with a mean phonon of 91 meV the length √(ħ/2mω) is 2.4 Å. The polaron is bound by 797 meV, and its mass is 260. By direction and band, the masses run from about 4.5 to 19 or more, so one mass stands for them only roughly. The polaron's binding and mass are unsure, since so strongly coupled a carrier may well trap itself and hop, which a large polaron's model doesn't describe. The conductivity mass and the polaron's mass are unsure, since they depend on how the band is interpolated and averaged between the calculated directions. None of these numbers for the electrons counts as a value, since in some directions their band turns back short of the energy at which its mass is fitted, so that the fitted masses jump from one direction to the next, and since in r²SCAN another valley at a point near k = (0.38, −0.27, 0.52), or a flat stretch of the band, lies within 0.05 eV of their edge, and the model leaves that out.", "Holes, at Γ: the conductivity mass is 10, and α uses ⟨√m⟩² = 9.2, over 3 bands. Summed over the polar modes, α is 8.19, and with a mean phonon of 91 meV the length √(ħ/2mω) is 2.1 Å. The polaron is bound by 909 meV, and its mass is 370. The bands' mixing, which is left out, would make the polaron heavier. By direction and band, the masses run from about 1.7 to 170 or more, so one mass stands for them only roughly. The polaron's binding and mass count as no value, since so strongly coupled a carrier may well trap itself and hop, which a large polaron's model doesn't describe. Many carriers would lie further from the edge than the band was followed, so the conductivity mass and the polaron's mass are rough.", "Each band within 0.12 eV of an edge is calculated out to 0.4 Å⁻¹ from it, and interpolated smoothly between the calculated directions. The conductivity mass is from the carriers' mean squared speed in those bands, by Boltzmann's weights. Their kT is set to two fifths of the phonons' energy, so that a parabolic band's current would be carried at that energy.", "For the coupling and the range of masses, a band is taken as a parabola in each direction, which understates α and the polaron's mass where it flattens further out. Where it doesn't reach the phonons' energy, the parabola is fitted where it comes nearest to that, and is rough. In the coupling, a split-off band counts by its Boltzmann factor at 300 K, or is left out if it's over 0.04 eV away and flat in some direction. A polaron's mass is the conductivity mass times the factor that Feynman's whole solution gives for the ellipsoid that best fits its band."]}, "run_times": {"this_property": ["r²SCAN DFPT Γ-point phonons, permittivity and Born charges with their ground state (34 atoms, 25 k-points, further k-points of its own for the field's response): 59 s on 16 vCPUs (AMD EPYC).", "r²SCAN single point with band energies, 4 runs (34 atoms, 25 k-points): from 20 s (bands at 30 k-points) to 69 s (bands at 77 k-points) on 16 vCPUs (Intel Xeon), summing to 2.8 min.", "Together these used 60 vCPU-minutes."]}}